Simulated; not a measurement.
{"formula": "Cu2CdGeTeSe3", "space_group": "Cm", "property": "lattice thermal conductivity", "of": {"temperature_K": 300}, "method": {"name": "the phonons' Boltzmann equation with three-phonon, four-phonon and isotope scattering, and wave-like tunnelling between branches, on forces from r²SCAN+rVV10", "program": "The DFT code, phono3py 4.13 and FourPhonon 1.3, with our own scripts for the force constants", "known_error": "In our test of r²SCAN near 300 K on 44 crystals that are bonded in three dimensions, it lay typically 13% above single crystals' measured values and 50% above polycrystals', and one in ten was off by a factor of 2."}, "notes": ["Te and Se are ordered here on sites with like surroundings, over which a real sample may mix them at random. The conductivity is the ordered model's. Scattering by disorder is left out, so the disordered alloy's may be several times lower, above all where it mixes unlike masses.", "The conductivity is a mean over directions, for the perfect lattice as it is at 0 K, whether or not that survives to this temperature.", "The force constants were fitted to the forces in 178 randomly displaced supercells, without the long-range forces of Born charges, for which the crystal's gap in r²SCAN+rVV10 is too narrow.", "The strongest bonds set the cubic forces' share, which says little of a loosely held atom.", "The carriers' medians are weighted by the heat that each mode carries, and that of the free path needn't be the product of the other two. These medians follow whichever modes still carry the heat, so more scattering can raise them.", "Branches are counted from the lowest at each wavevector.", "The phonons' mesh has 1,458 wavevectors, and a listed mode's share of the heat is that of all its equivalent wavevectors together. The modes nearest Γ also stand for the longer waves that the mesh misses, so their shares, and those of the lowest frequencies, depend on the mesh. The four-phonon rates are sampled at random, so the lifetime and share of a mode that is scattered mostly that way can be far off.", "Tunnelling between branches is in the conductivity, and is left out of the shares of the heat and of the medians.", "The grains' walls are taken to scatter every phonon. The values by axis within one grain have the bulk crystal's tunnelling.", "An element's sites are numbered in the order in which the structure lists them.", "Wavevectors q are in the reciprocal axes of the conventional cell. After ≡ comes the shortest equivalent one.", "The values leave out spin–orbit coupling.", "The remaining notes are on the crystal's structure and ground state.", "The ground state's two gaps alone don't show whether spin–orbit coupling has inverted the bands.", "r²SCAN+rVV10 puts Cu's and Ag's filled d levels too high, so such a compound's gap is typically 0.6 to 1.1 eV too narrow, and can close."], "structure": {"cell": {"a": 8.29, "b": 8.259, "c": 6.937, "beta": 125.91}, "sites": [["Cu", "4b", 0, 0.2365, 0], ["Cd", "2a", 0.4921, 0, 0.4749], ["Ge", "2a", 0.978, 0, 0.4824], ["Te", "2a", 0.3632, 0, 0.7678], ["Se", "2a", 0.8868, 0, 0.7536], ["Se", "4b", 0.3545, 0.2704, 0.2157]], "relaxed_in": "r²SCAN+rVV10", "starting_structure": "a calculated one from the Open Quantum Materials Database"}, "values": {"conductivity_W_per_m_K": 3.7, "conductivity_by_axis_W_per_m_K": {"a": 3.8, "b": 4.0, "c": 3.5}, "principal_conductivities_W_per_m_K": [3.3, 3.9, 4.0], "isotopically_pure_conductivity_W_per_m_K": 3.7, "conductivity_in_100_nm_grains_W_per_m_K": 1.8, "conductivity_by_axis_within_one_100_nm_grain_W_per_m_K": {"a": 1.9, "b": 2.0, "c": 1.7}, "frequency_below_which_heat_is_carried_in_100_nm_grains_cm-1": {"50%": 38, "90%": 96}, "percent_of_heat_by_the_lowest_three_branches_in_100_nm_grains": 67, "lattice_thermal_diffusivity_mm2_per_s": 2.2, "isochoric_heat_capacity_MJ_per_m3_K": 1.65, "heat_carriers": {"median_free_path_nm": 120, "median_speed_km_per_s": 2.0, "median_lifetime_ps": 51, "percent_of_heat_capacity_that_carries_half_the_heat": 0.36}, "frequency_below_which_heat_is_carried_cm-1": {"50%": 27, "90%": 71}, "percent_of_heat_by_frequency_cm-1": {"0 to 20": 31, "20 to 30": 29, "30 to 40": 17, "40 to 50": 6, "50 to 60": 3, "60 to 70": 3, "70 to 80": 2, "80 to 90": 1, "90 to 100": 2, "over 100": 4}, "percent_of_heat_by_branch": {"1": 31, "2": 29, "3": 23, "4": 1, "5": 2, "6": 2, "7 to 24": 11}, "modes_that_carry_the_most_heat": [{"branch": 3, "at": "q = (0, 1/9, 0)", "equivalent_wavevectors": 2, "frequency_cm-1": 19, "speed_km_per_s": 4.1, "lifetime_ps": 150, "percent_of_heat": 3.2}, {"branch": 3, "at": "q = (1/9, 1/9, −1/9)", "equivalent_wavevectors": 4, "frequency_cm-1": 29, "speed_km_per_s": 3.8, "lifetime_ps": 78, "percent_of_heat": 2.9}, {"branch": 1, "at": "q = (1/9, 1/9, 0)", "equivalent_wavevectors": 4, "frequency_cm-1": 13, "speed_km_per_s": 2.3, "lifetime_ps": 210, "percent_of_heat": 2.8}, {"branch": 3, "at": "q = (1/9, 0, −1/9)", "equivalent_wavevectors": 2, "frequency_cm-1": 24, "speed_km_per_s": 4.1, "lifetime_ps": 100, "percent_of_heat": 2.7}, {"branch": 3, "at": "q = (1/9, 0, 0)", "equivalent_wavevectors": 2, "frequency_cm-1": 24, "speed_km_per_s": 4.2, "lifetime_ps": 94, "percent_of_heat": 2.7}, {"branch": 3, "at": "q = (0, 0, 1/9)", "equivalent_wavevectors": 2, "frequency_cm-1": 24, "speed_km_per_s": 3.5, "lifetime_ps": 120, "percent_of_heat": 2.4}, {"branch": 3, "at": "q = (1/9, 1/9, 0)", "equivalent_wavevectors": 4, "frequency_cm-1": 28, "speed_km_per_s": 3.9, "lifetime_ps": 62, "percent_of_heat": 2.4}, {"branch": 2, "at": "q = (0, 1/9, 0)", "equivalent_wavevectors": 2, "frequency_cm-1": 11, "speed_km_per_s": 2.3, "lifetime_ps": 330, "percent_of_heat": 2.3}], "heat_capacity_weighted_anharmonic_linewidth_percent_of_frequency": 3.2, "cubic_forces_at_classical_thermal_displacements_percent_of_harmonic": 22, "four_phonon_percent_of_heat_carrying_phonons_scattering": 16, "tunnelling_percent_of_conductivity": 3}, "ground_state": {"method": "r²SCAN+rVV10", "program": "dft", "energy_above_hull_meV_per_atom": 17, "magnetic_order": "none"}, "notes_on_the_results": {"notes": ["The direction of the lowest principal value lies 6° from the normal to a and b.", "The conductivity would be 19% higher without four-phonon scattering, and 1% lower in the relaxation-time approximation.", "Our own correction for the longest sound waves, which phono3py's mesh samples poorly, gives 16% of the conductivity.", "Tunnelling isn't calculated again for the mean values without four-phonon scattering, with one isotope of each element and in grains, but is held at 0.10 W/(m K).", "By the fitted force constants, the lowest optical mode at Γ is 43 cm⁻¹, moving the atoms mostly along b, with 36% of its kinetic energy on Cd, 26% on Se (17% on Se2), 23% on Cu and 14% on Te; and the lowest mode of the waves that double the cell, at the zone-boundary point q = (1, 0, 0) ≡ (0, 1, 0), is 38 cm⁻¹, moving the atoms mostly along b, with 39% of its kinetic energy on Cu, 31% on Te and 23% on Se (17% on Se1). Under 40 cm⁻¹ the fit can be off by tens of cm⁻¹, and can hide a weak instability.", "A separate calculation of its harmonic spectrum, by frozen waves, found no imaginary mode at its own wavevectors."]}, "run_times": {"this_property": ["Drawing of randomly displaced supercells: 2 s on 4 vCPUs (AMD EPYC).", "r²SCAN+rVV10 single point, 182 runs: from 19 s (24 atoms, 36 k-points) to 93 s (40 atoms, 60 k-points) on 16 vCPUs (AMD EPYC), summing to 1.7 h.", "phono3py and FourPhonon, phonon Boltzmann transport with three-phonon scattering and randomly sampled four-phonon processes, after a fit of force constants to given forces (8 atoms, 1,458 three-phonon q-points): 5.7 min on 16 vCPUs (AMD EPYC).", "Together these used 29 vCPU-hours."]}}